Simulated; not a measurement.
{"formula": "C28H20N6", "space_group": "P-1", "property": "orbital make-up of the electronic states", "method": {"name": "r²SCAN+rVV10, with Löwdin's projections of the states", "program": "our DFT code", "known_error": "In our tests on 61 crystals, our DFT code and VASP agreed within 0.05 eV on a centre and 1 point on a share nine times in ten, but another choice of orbitals often changes a share by 10 to 60% of itself, and typically moves a centre by 0.1 eV, or by 0.3 for an early metal's d and 0.7 for a metal's p."}, "notes": ["Our DFT code projects the states on free atoms' orbitals, made orthogonal by Löwdin's method, and our own script averages over energy, so counts and shares are approximate.", "A shell's centre is the mean energy of the middle 80% of its filled states, over all its element's atoms, and its marks are the means around their 10% and 90% points. Its count includes its share of the bonds, so a formally empty shell has one too.", "What a shell has below the lowest energy that is counted, as in the 2s bands of N, O and F, is left out, so its count can be short.", "Energies are from the valence-band top, and states are counted down to −12 eV. A shell may have gaps between its marks, so its centre is a mean and needn't be a level. Weight in a distant band can pull a mark far out, and the centre too.", "The shares of the highest filled and the lowest empty state are means over any states that are degenerate with them. Those within 0.3 eV can differ, since a flatter band nearby can outweigh that state.", "The rest of the states lies in shells that aren't named, such as most elements' outer s, or in no orbital, as between the atoms."], "caution": "The crystal's structure or ground state is in some doubt; see the notes after the results.", "values": {"filled_shells": {"C 2p": {"electrons_per_atom": 2.7, "centre_eV": -4.67, "lower_mark_eV": -9.0, "upper_mark_eV": -1.3}, "H 1s": {"electrons_per_atom": 0.7, "centre_eV": -5.26, "lower_mark_eV": -9.9, "upper_mark_eV": -2.4}, "N 2p": {"electrons_per_atom": 3.5, "centre_eV": -3.37, "lower_mark_eV": -4.6, "upper_mark_eV": -2.2}}, "shares_within_0.3_eV_of_the_valence_band_top_percent": {"C 2p": 92, "H 1s": 6, "N 2p": 2, "the rest": 1}, "shares_within_0.3_eV_of_the_conduction_band_bottom_percent": {"C 2p": 66, "N 2p": 31, "the rest": 2}, "shares_of_the_highest_filled_state_percent": {"C 2p": 92, "H 1s": 5, "N 2p": 2}, "shares_of_the_lowest_empty_state_percent": {"C 2p": 65, "N 2p": 33, "the rest": 2}}, "structure": {"cell": {"a": 6.949, "b": 8.143, "c": 10.347, "alpha": 79.99, "beta": 77.73, "gamma": 71.41}, "sites": [["C", "2i", 0.0751, 0.2462, 0.1172], ["C", "2i", 0.0736, 0.4083, 0.1474], ["C", "2i", 0.0888, 0.136, 0.4766], ["C", "2i", 0.0968, 0.4918, 0.7736], ["C", "2i", 0.0965, 0.8129, 0.8299], ["C", "2i", 0.1141, 0.8356, 0.4586], ["C", "2i", 0.1806, 0.274, 0.4535], ["C", "2i", 0.2027, 0.9715, 0.4344], ["C", "2i", 0.2579, 0.1394, 0.0318], ["C", "2i", 0.2616, 0.626, 0.1368], ["C", "2i", 0.2634, 0.4672, 0.0913], ["C", "2i", 0.2676, 0.5516, 0.723], ["C", "2i", 0.2664, 0.7131, 0.7507], ["C", "2i", 0.4093, 0.9446, 0.3676], ["H", "2i", 0.0968, 0.3667, 0.7506], ["H", "2i", 0.0951, 0.9398, 0.8497], ["H", "2i", 0.201, 0.7092, 0.4268], ["H", "2i", 0.2283, 0.0246, 0.0103], ["H", "2i", 0.2848, 0.4864, -0.0179], ["H", "2i", 0.3019, 0.2139, 0.9378], ["H", "2i", 0.3923, 0.0932, 0.082], ["H", "2i", 0.3995, 0.4734, 0.6613], ["H", "2i", 0.3964, 0.7627, 0.709], ["H", "2i", 0.4016, 0.3654, 0.117], ["N", "2i", 0.2562, 0.3852, 0.4359], ["N", "2i", 0.2632, 0.7514, 0.1737], ["N", "2i", 0.4222, 0.0744, 0.6855]], "relaxed_in": "r²SCAN+rVV10", "starting_structure": "a measured one from the Crystallography Open Database"}, "ground_state": {"method": "r²SCAN+rVV10", "program": "our DFT code", "energy_above_hull_meV_per_atom": 272, "magnetic_order": "none"}, "notes_on_the_results": {"notes": ["The remaining notes are on the crystal's structure and ground state.", "Its volume ends 9% smaller than in the measured structure from which it began. The calculation leaves out thermal and zero-point expansion.", "In our tests on crystals of molecules, so narrow a gap in r²SCAN+rVV10 was typically 25 to 40% narrower than HSE06's, which may itself be too narrow."]}, "run_times": {"this_property": ["Our DFT code, r²SCAN+rVV10 single point with density of states (54 atoms, 48 k-points, 432-point k-mesh for the density of states): 1.9 min on 16 vCPUs (AMD EPYC)."]}}